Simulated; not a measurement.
{"formula": "Ba2ThF8", "space_group": "I4/mmm", "property": "electric field gradients and quadrupole couplings", "method": {"name": "r²SCAN", "program": "dft", "known_error": "In our tests on 74 crystals, 83 quadrupole couplings of various elements lay typically 10% from the measured ones, and within 25% four times in five, though small ones can be far off."}, "notes": ["The gradients are for atoms at rest. Vzz is the tensor's principal value of largest size. A coupling is the size of eQVzz/h, for the isotope's tabulated quadrupole moment Q (Stone, IAEA, INDC(NDS)-0833, 2021).", "Spin–orbit coupling is left out, which can move the gradients at and beside Th. In our tests it moved some heavy elements' by next to nothing, and Bi's in Bi₂Se₃ by over half.", "We haven't compared a gradient at Th with measurement, so the known error doesn't cover it.", "The remaining notes are on the crystal's structure and ground state.", "The gap of a halide in r²SCAN is typically 25 to 35% too narrow, by our tests."], "values": {"sites": {"Ba": {"Vzz_1e21_V_per_m2": 4.87, "asymmetry": 0.0, "Vzz_axis": "along c", "isotope": "137Ba", "quadrupole_coupling_size_MHz": 27.8, "highest_NQR_line_MHz": 13.9}, "Th": {"Vzz_1e21_V_per_m2": -11.9, "asymmetry": 0.0, "isotope": "229Th", "quadrupole_coupling_size_MHz": 898, "highest_NQR_line_MHz": 269}, "F": {"Vzz_1e21_V_per_m2": 2.27, "asymmetry": 0.72}}}, "structure": {"cell": {"a": 6.309, "c": 11.361}, "sites": [["Ba", "4d", 0, 0.5, 0.25], ["Th", "2a", 0, 0, 0], ["F", "16m", 0.2109, 0.2109, 0.1224]], "relaxed_in": "r²SCAN", "starting_structure": "a calculated one, made by putting other elements into a structure from the Materials Project or the Crystallography Open Database and relaxing it with the learned potential PET-OMat"}, "ground_state": {"method": "r²SCAN", "program": "dft", "energy_above_hull_meV_per_atom": 44, "magnetic_order": "none"}, "run_times": {"this_property": ["r²SCAN single point with electric field gradients (11 atoms, 200 k-points): 13 s on 4 vCPUs (Intel Xeon)."]}}